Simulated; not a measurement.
{"formula": "Ti4Ta3Nb4", "space_group": "C2/m", "property": "orbital make-up of the electronic states", "method": {"name": "r²SCAN, with Löwdin's projections of the states", "program": "our DFT code", "known_error": "In our tests on 61 crystals, our DFT code and VASP agreed within 0.05 eV on a centre and 1 point on a share nine times in ten, but another choice of orbitals often changes a share by 10 to 60% of itself, and typically moves a centre by 0.1 eV, or by 0.3 for an early metal's d and 0.7 for a metal's p."}, "notes": ["Our DFT code projects the states on free atoms' orbitals, made orthogonal by Löwdin's method, and our own script averages over energy, so counts and shares are approximate.", "A shell's centre is the mean energy of the middle 80% of its filled states, over all its element's atoms, and its marks are the means around their 10% and 90% points. Its count includes its share of the bonds, so a formally empty shell has one too.", "Energies are from the Fermi level, and states are counted down to −17 eV. A shell may have gaps between its marks, so its centre is a mean and needn't be a level. Weight in a distant band can pull a mark far out, and the centre too.", "Densities of states are of both spins, and are converged to about 5%, except beside narrow peaks and in dips. Those at the Fermi level are averaged over about 0.1 eV, so beside a steep edge they take in its tail.", "The rest of the states lies in shells that aren't named, such as most elements' outer s, or in no orbital, as between the atoms. Most metals' empty p shells aren't projected on, so their neighbours' counts and shares take in part of that weight.", "These states are calculated without spin–orbit coupling, which would split Ta 5d."], "caution": "The crystal's structure or ground state is in some doubt; see the notes after the results.", "values": {"filled_shells": {"Ti 3d": {"electrons_per_atom": 2.8, "centre_eV": -1.2, "lower_mark_eV": -2.9, "upper_mark_eV": -0.2}, "Ta 5d": {"electrons_per_atom": 4.1, "centre_eV": -1.62, "lower_mark_eV": -3.2, "upper_mark_eV": -0.3}, "Nb 4d": {"electrons_per_atom": 4.4, "centre_eV": -1.57, "lower_mark_eV": -3.3, "upper_mark_eV": -0.3}}, "states_at_the_fermi_level_per_eV_per_atom": 1.38, "mean_states_per_eV_per_atom_in_ranges_from_the_fermi_level": {"−1.5 to 0 eV": 1.57, "−0.3 to 0 eV": 1.59, "0 to 0.3 eV": 1.19, "0 to 1.5 eV": 0.84}, "shares_at_the_fermi_level_percent": {"Ti 3d": 35, "Nb 4d": 30, "Ta 5d": 19, "the rest": 16}, "states_at_the_fermi_level_per_eV_per_atom_of_its_element": {"Ti 3d": 1.32, "Ta 5d": 0.94, "Nb 4d": 1.15}}, "structure": {"cell": {"a": 29.709, "b": 4.593, "c": 2.868, "beta": 94.46}, "sites": [["Ti", "4i", 0.0914, 0, 0.7009], ["Ti", "4i", 0.2739, 0, 0.2077], ["Ta", "2a", 0, 0, 0], ["Ta", "4i", 0.3633, 0, 0.8731], ["Nb", "4i", 0.1821, 0, 0.4493], ["Nb", "4i", 0.4544, 0, 0.6396]], "relaxed_in": "r²SCAN", "starting_structure": "a calculated one from the Alexandria database"}, "ground_state": {"method": "r²SCAN", "program": "our DFT code", "energy_above_hull_meV_per_atom": 43, "magnetic_order": "antiferromagnetic"}, "notes_on_the_results": {"notes": ["Within 1.5 eV of the Fermi level the density of states, per eV and atom and averaged over about 0.1 eV, is highest (1.81) at −1.20 eV. It stays above half of that from −1.48 to +0.83 eV. Within 1.5 eV of the Fermi level it is lowest (0.36) at +1.25 eV.", "The remaining notes are on the crystal's structure and ground state.", "DFT often gives a metal weak moments that the real one lacks, so this one's may not be real."]}, "run_times": {"this_property": ["Our DFT code, r²SCAN single point with density of states (22 atoms, 384 k-points, 2,700-point k-mesh for the density of states, spin-polarised): 13 min on 16 vCPUs (AMD EPYC)."]}}